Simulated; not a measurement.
{"formula": "ZrCrB2", "space_group": "Amm2", "property": "orbital make-up of the electronic states", "method": {"name": "r²SCAN, with Löwdin's projections of the states", "program": "our DFT code", "known_error": "In our tests on 61 crystals, our DFT code and VASP agreed within 0.05 eV on a centre and 1 point on a share nine times in ten, but another choice of orbitals often changes a share by 10 to 60% of itself, and typically moves a centre by 0.1 eV, or by 0.3 for an early metal's d and 0.7 for a metal's p."}, "notes": ["Our DFT code projects the states on free atoms' orbitals, made orthogonal by Löwdin's method, and our own script averages over energy, so counts and shares are approximate.", "A shell's centre is the mean energy of the middle 80% of its filled states, over all its element's atoms, and its marks are the means around their 10% and 90% points. Its count includes its share of the bonds, so a formally empty shell has one too.", "Energies are from the Fermi level, and states are counted down to −17 eV. A shell may have gaps between its marks, so its centre is a mean and needn't be a level. Weight in a distant band can pull a mark far out, and the centre too.", "Densities of states are of both spins, and are converged to about 5%, except beside narrow peaks and in dips. Those at the Fermi level are averaged over about 0.1 eV, so beside a steep edge they take in its tail.", "The rest of the states lies in shells that aren't named, such as most elements' outer s, or in no orbital, as between the atoms. Most metals' empty p shells aren't projected on, so their neighbours' counts and shares take in part of that weight.", "The remaining notes are on the crystal's structure and ground state.", "r²SCAN puts the magnetic metals Cr, Fe and Co too low in energy beside many of their compounds, so one that has been made can seem unstable, most of all where that element is among its competing phases."], "structure": {"cell": {"a": 3.081, "b": 3.148, "c": 8.94}, "sites": [["Zr", "2a", 0, 0, 0], ["Cr", "2b", 0.5, 0, 0.284], ["B", "2a", 0, 0, 0.717], ["B", "2b", 0.5, 0, 0.621]], "relaxed_in": "r²SCAN", "starting_structure": "a guess, made by putting other elements into a known structure and scaling its cell"}, "values": {"filled_shells": {"Zr 4d": {"electrons_per_atom": 3.0, "centre_eV": -2.9, "lower_mark_eV": -7.2, "upper_mark_eV": -0.9}, "Cr 3d": {"electrons_per_atom": 5.1, "centre_eV": -2.07, "lower_mark_eV": -5.2, "upper_mark_eV": -0.6}, "B 2p": {"electrons_per_atom": 2.5, "centre_eV": -4.4, "lower_mark_eV": -8.7, "upper_mark_eV": -2.0}}, "states_at_the_fermi_level_per_eV_per_atom": 0.086, "mean_states_per_eV_per_atom_in_ranges_from_the_fermi_level": {"−1.5 to 0 eV": 0.57, "−0.3 to 0 eV": 0.14, "0 to 0.3 eV": 0.13, "0 to 1.5 eV": 0.64}, "shares_at_the_fermi_level_percent": {"Cr 3d": 74, "Zr 4d": 20, "B 2p": 4, "the rest": 2}, "states_at_the_fermi_level_per_eV_per_atom_of_its_element": {"Zr 4d": 0.067, "Cr 3d": 0.25, "B 2p": 0.007}}, "ground_state": {"method": "r²SCAN", "program": "our DFT code", "energy_above_hull_meV_per_atom": 276, "magnetic_order": "none"}, "notes_on_the_results": {"notes": ["Within 1.5 eV of the Fermi level the density of states, per eV and atom and averaged over about 0.1 eV, is highest (1.11) at −1.20 eV. It stays above half of that from −1.63 to −0.83 eV, which reaches beyond those 1.5 eV. Within 1.5 eV of the Fermi level it is lowest (0.069) at +0.05 eV."]}, "run_times": {"this_property": ["Our DFT code, r²SCAN single point with density of states (4 atoms, 12×12×12 k-mesh, 10,164-point k-mesh for the density of states): 18 s on 16 vCPUs (AMD EPYC)."]}}